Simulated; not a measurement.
{"formula": "PbBi3O7", "space_group": "C222_1", "property": "electric field gradients and quadrupole couplings", "method": {"name": "r²SCAN", "program": "dft", "known_error": "In our tests on 74 crystals, none a known magnet or with a U, 83 quadrupole couplings lay typically 10% from the measured ones, but small ones can be far off, and in four salts with nearly degenerate d orbitals Fe's Mössbauer splittings were mostly 1.6 to 3 times too large."}, "notes": ["The gradients are for atoms at rest. Vzz is the tensor's principal value of largest size. A coupling is the size of eQVzz/h, for the isotope's tabulated quadrupole moment Q (Stone, IAEA, INDC(NDS)-0833, 2021, and for Bi arXiv:2503.19488). A site's number counts its element's sites in the structure's order. The gradients are calculated with harder PAW data than usual, which can change the gradients at elements other than Bi by about a tenth.", "Spin–orbit coupling is left out, which can move the gradients at and beside Pb and Bi. In our tests it moved some heavy elements' by next to nothing, and Bi's in Bi₂Se₃ by over half.", "The gradients are those of the magnetic state, whose order, uneven filling of the orbitals or slight distortion can give a site a gradient or an asymmetry that the structure's symmetry forbids. Where it makes a site's atoms differ, the largest is given. An NQR line leaves out the hyperfine field of that order, which would split it.", "The remaining notes are on the crystal's structure and ground state.", "r²SCAN can choose the wrong magnetic order, or give one to a crystal that really has none."], "caution": "Some of these results are doubtful; see the notes after them.", "values": {"sites": {"Pb": {"Vzz_1e21_V_per_m2": 12.8, "asymmetry": 0.58}, "Bi1": {"Vzz_1e21_V_per_m2": -14.7, "asymmetry": 0.57, "Vzz_axis": "along a", "isotope": "209Bi", "quadrupole_coupling_size_MHz": 150, "highest_NQR_line_MHz": 24.3}, "Bi2": {"Vzz_1e21_V_per_m2": -22.1, "asymmetry": 0.42, "Vzz_axis": "at 53° to its shortest bond (to O)", "isotope": "209Bi", "quadrupole_coupling_size_MHz": 226, "highest_NQR_line_MHz": 37.1}, "O1": {"Vzz_1e21_V_per_m2": 5.58, "asymmetry": 0.79, "isotope": "17O", "quadrupole_coupling_size_MHz": 3.45, "highest_NQR_line_MHz": 0.945}, "O2": {"Vzz_1e21_V_per_m2": -3.86, "asymmetry": 0.36, "isotope": "17O", "quadrupole_coupling_size_MHz": 2.39, "highest_NQR_line_MHz": 0.699}, "O3": {"Vzz_1e21_V_per_m2": 7.36, "asymmetry": 0.07, "isotope": "17O", "quadrupole_coupling_size_MHz": 4.56, "highest_NQR_line_MHz": 1.37}, "O4": {"Vzz_1e21_V_per_m2": 8.14, "asymmetry": 0.98, "isotope": "17O", "quadrupole_coupling_size_MHz": 5.04, "highest_NQR_line_MHz": 1.34}, "O5": {"Vzz_1e21_V_per_m2": -6.61, "asymmetry": 0.11, "isotope": "17O", "quadrupole_coupling_size_MHz": 4.09, "highest_NQR_line_MHz": 1.22}}}, "structure": {"cell": {"a": 7.89, "b": 10.925, "c": 7.809}, "sites": [["Pb", "4a", 0.0063, 0, 0], ["Bi", "4a", 0.5421, 0, 0], ["Bi", "8c", 0.2337, 0.2389, 0.2361], ["O", "4b", 0, 0.0834, 0.25], ["O", "4b", 0, 0.352, 0.25], ["O", "4b", 0, 0.6362, 0.25], ["O", "8c", 0.1883, 0.1411, 0.9556], ["O", "8c", 0.2197, 0.1153, 0.5467]], "relaxed_in": "r²SCAN", "starting_structure": "a calculated one from the Alexandria database"}, "ground_state": {"method": "r²SCAN", "program": "dft", "energy_above_hull_meV_per_atom": 61, "magnetic_order": "antiferromagnetic"}, "notes_on_the_results": {"notes": ["By Löwdin's projections, Bi1's p orbital along the axis of Vzz holds 0.53 electrons, and the two across it 0.53 each on average; Bi2's p orbital along the axis of Vzz holds 0.57 electrons, and the two across it 0.52 each on average. These counts move charge from anions to cations, so they compare only between sites with like neighbours, and to about 0.03 electron. In our tests an imbalance of under 0.2 electron followed the gradient poorly.", "Where the asymmetry is near 1, Vzz's sign and axis say little.", "The remaining notes are on the crystal's structure and ground state.", "The ground state's band edges weren't searched for again with spin–orbit coupling, so its gap with that may be too wide.", "In r²SCAN, a gap as narrow as this crystal's is often half the real one, or less.", "By the formula's charges, its Bi has a partly filled s shell, so in the real crystal those ions may split into two valences, and have no moments. In our tests the lowest forms of BaBiO₃, SrBiO₃ and BiO₂ had two Bi sites and no moments."]}, "run_times": {"this_property": ["r²SCAN single point with electric field gradients (44 atoms, 64 k-points, spin-polarised, 800 eV cutoff): 9.3 min on 16 vCPUs (Intel Xeon).", "r²SCAN single point (44 atoms, 64 k-points, spin-polarised): 1.8 min on 16 vCPUs (Intel Xeon).", "Together these used 3.0 vCPU-hours."]}}